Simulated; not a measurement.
{"formula": "BaPd2Au", "space_group": "R-3m", "property": "optical response and colour of a metal", "method": {"name": "r²SCAN", "program": "dft", "known_error": "In our tests on 21 metals, its reflectance near 633 nm missed the measured one by 4 percentage points in the median, but by 19 to 28 in copper, TiN and AuAl₂, and in an earlier test by 38 in VN."}, "notes": ["The spectrum is that of independent particles, without local fields or spin–orbit coupling. The free electrons' damping isn't calculated, but taken as 0.1 eV. The transitions between bands are smeared by 0.1 eV, and their lifetimes, which would smooth peaks and dips, are left out.", "A reflectance is a flat surface's at normal incidence, and the colour is that of its mirror reflection in daylight. They and ε are means over polarisations. The film is free-standing and has that mean ε, and the sunlight is AM1.5G. The sphere is far smaller than the wavelength, and a value for a range is a mean over photon energy.", "r²SCAN puts the filled d bands of Au too high, so any transitions from them begin too low, in a true metal by some tenths of an eV.", "The lowest plasmon is taken as the first energy at which ε₁ rises through zero with an ε₂ under 2, or under 5 if that zero is sharp. The strongest peak of energy loss can lie far higher. Over 8 eV ε₁ often grazes zero, so the plasmon can be many eV wide, and another zero could have counted. Its energy hasn't been tested against measurement."], "structure": {"cell": {"a": 5.714, "c": 27.1}, "sites": [["Ba", "3a", 0, 0, 0], ["Ba", "6c", 0, 0, 0.1371], ["Pd", "18h", 0.166, 0.834, 0.2506], ["Au", "3b", 0, 0, 0.5], ["Au", "6c", 0, 0, 0.3327]], "relaxed_in": "r²SCAN", "starting_structure": "a guess, made by putting other elements into another crystal's structure, and relaxing or resizing it with learned potentials"}, "values": {"unscreened_plasma_energy_of_free_electrons_eV": 2.57, "least_unscreened_plasma_energy_over_polarisations_eV": 2.39, "polarisation_of_plasmon_and_onset": "along c", "lowest_plasmon_eV": 23.42, "interband_onset_eV": null, "reflectance_percent": {"450 nm": 50, "550 nm": 51, "633 nm": 53, "650 nm": 54}, "permittivity_at_633_nm": {"ε1": 1.9, "ε2": 20}, "interband_ε2": {"0.5 eV": 32, "0.75 eV": 21, "1 eV": 14, "1.25 eV": 24, "1.5 eV": 24, "2 eV": 19, "3 eV": 12, "5 eV": 6.3}, "colour_CIELAB": {"L*": 77, "a*": 1, "b*": 1, "C*": 2}, "sunlight_absorbed_by_an_opaque_piece_percent": 49, "daylight_through_a_10_nm_film_percent": 25, "width_of_hyperbolic_range_eV": 0.0, "absorption_of_a_small_sphere_in_water_um2_per_um3": {"400 to 700 nm": 15, "700 to 1350 nm": 3.7}, "mean_interband_ε2_from_800_to_2500_nm": 22}, "ground_state": {"method": "r²SCAN", "program": "dft", "energy_above_hull_meV_per_atom": 0, "magnetic_order": "none"}, "notes_on_the_results": {"notes": ["The free electrons' plasma energy is 2.57 eV (2.4 across c and 2.9 along c). The plasmon is given for light polarised along c, where the crystal conducts best. That polarisation's ε₁ first rises through zero at 0.37 eV, but with an ε₂ of 53 that is too damped to count as a plasmon. The lowest zero that is sharp, or has little loss, is the plasmon at 23.42 eV.", "Up to 8 eV, the mean ε₂ of the transitions between bands has local peaks of 33 at 0.5 eV and 25 at 1.6 eV. For light polarised along c, the ε₂ of the transitions between bands is already over 1 at 0.3 eV, the lowest energy that is looked at, so no onset is given. A clear window, in which it stays under 1 just above the plasmon, is looked for only where the plasmon lies under 5 eV.", "At 633 nm, by axis, ε is 4.3 + 21i across c and −2.9 + 20i along c. Depending on the polarisation, it reflects 51% across c and 56% along c, a contrast of 5 points.", "The absorption of a small sphere of it in water has no strong, clear peak between 0.5 and 5 eV, but rises to 77 μm² per μm³ by 5 eV. The sphere's plasmon needs ε₁ near −3.5 and a small ε₂.", "From 1.45 eV to 3.75 eV, ε₁ is negative for one polarisation and positive for another, and that is the widest of several such stretches. But to count as hyperbolic it has to be larger in size than ε₂ in both, and no such range is 0.05 eV wide. Within that stretch it comes nearest at 1.80 eV, where ε is 8.8 + 24i across c and −5.7 + 23i along c."]}, "run_times": {"this_property": ["r²SCAN single point with independent-particle optics (12 atoms, 256 k-points, 216 bands, k·p interpolation between the k-points): 3.1 min on 4 vCPUs (AMD EPYC)."]}}